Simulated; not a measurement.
{"material": "amorphous SiO₂/largely crystalline HfO₂ with an oxide layer of 75% B and 25% Ga", "family": "dipole layers between amorphous silica and largely crystalline hafnia", "design": {"dopant": "B", "codopant": "Ga", "share": 25}, "added_cations_1e14_per_cm2": {"B": 5.44, "Ga": 1.81}, "method": "Learned potentials made this structure. NEP89 quenched the two films, and PET-MAD relaxed them, and then, with every mass set to 25 u, melted the middle of the stack at 5000 K, held it at 3200 K for 4.5 ps, cooled it to 1400 K in 9 ps and then to 100 K, and relaxed it. r²SCAN at 500 eV (PAW, Γ point, dipole correction) then relaxed it for up to 12 steps, towards 0.12 eV/Å. Atoms tagged 0 stayed where the potentials put them, and those tagged 2 moved as one body. The undoped stacks' and crystalline oxides' values were calculated beforehand in the DFT code, with the same PAW files. A threshold shift is the vacuum step of a blank, which is the same stack with a layer of HfO₂, less this stack's.", "check_against_measurements": "This method missed its check: for six elements, differences between mean shifts were 0.32 V off, where 0.25 was allowed and predicting no change gives 0.44. That supports a large change's direction, and not its size. The other quantities are unchecked. No measured shift was compared for B. No measured shift was compared for Ga.", "limits": "There is no silicon channel, gate metal or fixed charge, and the layer was put at the interface by hand. The potentials have no explicit long-range electrostatics. PET-MAD's energies favour large dipoles more than r²SCAN's do, so it probably exaggerates differences between layers. The slab's free faces can set its gap. The melt's height is fixed by an assumed volume for each oxide, which the added thickness mostly repeats.", "note": "This is one small glass. Its step scatters from glass to glass by 0.6 to 1.2 V, depending on the layer, so only the mean of many is a prediction. A state's shares are as the DFT code divides it among the atoms, and another division would give other shares.", "zero_of_the_shifts": "The blank only adds HfO₂ to HfO₂, which should shift nothing, yet its vacuum step lies 0.26 ± 0.05 V from that of the stack with no layer, for an unknown cause. So the zero of these shifts is unsure by about that much, and those from the blank were mostly more negative than the measured ones.", "threshold_shift_of_all_cells_V": {"mean": 0.026, "standard_error": 0.08, "cells": 128, "mean_from_the_stack_with_no_layer": 0.29}, "r2SCAN": {"vacuum_step_hafnia_less_silica_eV": -1.341, "slab_gap_eV": 4.54, "highest_filled_state_shares": {"O": 0.95, "Si": 0.0, "Hf": 0.02, "B": 0.02, "Ga": 0.01}, "lowest_empty_state_shares": {"O": 0.4, "Si": 0.0, "Hf": 0.6, "B": 0.0, "Ga": 0.0}, "threshold_shift_V": -0.34, "largest_force_left_eV_per_angstrom": 0.111, "dopants": {"B": {"effective_coordination_number": 2.98, "oxygen_bond_angstrom": 1.372, "share_of_its_oxygens_on_Si": 0.39, "share_of_its_oxygens_on_Hf": 0.5}, "Ga": {"effective_coordination_number": 3.62, "oxygen_bond_angstrom": 1.837, "share_of_its_oxygens_on_Si": 0.43, "share_of_its_oxygens_on_Hf": 0.29}}, "Si_O_Si_bridges": 43, "oxygens_on_one_Si": 10, "O_O_bonds": 0}, "structure_from_the_learned_potentials": {"cell_angstrom": [10.5, 10.5, 29.0], "elements": "O O Si O O Si O Si Si O O O Si O O O O O O O O O O Si O O O O O Si Si O Si Si O O O O Si O O O O Si Si O Si Si Si O O Si Si O Si O O O Si O O O Si O Si O O Si O O O Si O O Hf O O O Hf O Hf O O O O O O Hf O O Hf O O O O O Hf O Hf O Hf O Hf O Hf Hf O Hf Hf Hf O Hf O O Hf O O Hf O Hf O Hf O O O O O O O O Hf Hf O Hf O O O O Hf O Hf O O O O B Ga O O O O B Ga O O O B O O O B O B B", "tags": "10111001000001111011110001100110010111100010001010000010110100100001101012122121121112211211112112221122221222212121212211221221111211122221121211111111111111111111", "positions_angstrom": [[7.069, 6.877, 11.543], [4.267, 9.809, 8.963], [4.039, 1.212, 11.501], [0.392, 2.539, 13.074], [0.87, 10.496, 13.102], [1.011, 0.326, 6.916], [6.202, 9.382, 7.043], [6.842, 0.219, 11.853], [4.406, 6.244, 7.384], [1.91, 1.123, 5.814], [3.037, 5.492, 7.775], [6.726, 3.792, 5.355], [10.164, 8.204, 6.803], [1.228, 6.607, 10.017], [8.642, 1.251, 16.68], [3.4, 0.15, 12.58], [8.633, 4.069, 11.344], [7.624, 4.59, 7.773], [1.998, 9.536, 10.683], [6.392, 8.421, 15.457], [4.034, 2.683, 12.147], [3.118, 1.253, 10.168], [8.337, 10.475, 8.033], [10.288, 6.881, 9.344], [7.386, 8.302, 9.082], [2.219, 4.208, 9.613], [7.735, 9.493, 11.27], [5.408, 3.419, 7.637], [9.9, 5.67, 8.339], [2.063, 9.737, 12.318], [5.49, 9.096, 14.172], [10.489, 1.35, 7.621], [3.357, 1.663, 6.341], [2.018, 5.402, 10.752], [8.288, 2.269, 6.701], [0.986, 4.689, 11.75], [3.165, 6.122, 11.761], [0.221, 4.963, 14.161], [7.803, 8.002, 10.622], [9.252, 4.658, 5.851], [2.946, 2.609, 7.622], [0.332, 9.541, 6.19], [5.468, 0.584, 11.081], [2.288, 4.052, 7.95], [7.985, 3.82, 6.383], [8.599, 2.178, 9.337], [7.856, 2.86, 10.623], [4.647, 9.438, 7.422], [2.789, 10.316, 9.481], [0.233, 6.815, 6.168], [1.908, 10.267, 8.14], [6.268, 4.406, 8.626], [8.918, 1.454, 7.94], [4.84, 5.424, 6.019], [1.056, 3.998, 13.186], [10.433, 8.205, 8.417], [2.129, 8.26, 12.934], [6.502, 3.626, 10.024], [7.622, 9.087, 7.696], [9.281, 7.256, 10.559], [4.16, 0.255, 6.569], [5.475, 5.844, 8.593], [0.412, 1.244, 14.04], [4.175, 7.852, 7.175], [10.364, 5.351, 6.806], [8.543, 8.26, 6.644], [1.026, 4.237, 6.949], [3.231, 7.085, 13.143], [4.65, 7.984, 13.355], [4.233, 2.712, 5.425], [7.632, 1.64, 11.704], [5.255, 3.833, 6.04], [6.363, 10.14, 13.314], [6.649, 0.688, 23.585], [1.573, 2.535, 19.508], [6.652, 4.188, 23.595], [1.397, 0.686, 23.585], [2.769, 7.596, 19.806], [2.693, 9.429, 23.216], [8.312, 9.252, 17.991], [6.789, 6.008, 19.525], [9.419, 2.436, 21.826], [2.764, 0.807, 19.622], [9.311, 4.396, 15.941], [5.655, 1.932, 17.646], [9.09, 7.688, 23.637], [6.697, 5.935, 21.633], [4.084, 0.624, 18.145], [5.82, 4.221, 19.954], [6.694, 9.438, 21.628], [1.693, 5.796, 19.433], [8.374, 5.408, 13.978], [0.296, 6.027, 17.977], [2.867, 6.29, 17.567], [6.698, 2.444, 21.631], [8.252, 3.276, 18.886], [9.661, 4.249, 17.863], [1.445, 5.932, 21.633], [2.696, 2.432, 23.219], [6.649, 7.689, 23.586], [6.93, 9.428, 19.475], [7.975, 0.692, 19.602], [7.945, 9.435, 23.211], [4.165, 9.431, 21.826], [0.031, 0.686, 22.111], [7.946, 2.434, 23.215], [0.184, 2.374, 18.052], [7.946, 5.935, 23.218], [2.694, 5.93, 23.221], [0.031, 7.685, 22.112], [3.839, 7.682, 23.643], [5.853, 2.871, 15.867], [3.844, 4.18, 23.645], [5.424, 0.558, 19.856], [5.28, 7.682, 22.115], [0.271, 7.729, 20.026], [4.168, 5.932, 21.832], [9.528, 0.547, 18.279], [1.397, 7.682, 23.588], [0.034, 4.185, 22.116], [2.744, 4.109, 19.367], [1.628, 9.454, 19.533], [9.09, 0.682, 23.636], [9.417, 9.436, 21.82], [5.613, 6.283, 17.767], [3.838, 0.677, 23.639], [1.448, 2.442, 21.632], [4.788, 9.968, 15.488], [0.249, 4.237, 19.948], [0.277, 0.618, 20.008], [4.068, 7.66, 18.325], [5.285, 4.184, 22.119], [8.373, 5.882, 18.352], [6.684, 2.396, 19.474], [2.86, 1.854, 17.165], [4.17, 2.435, 21.832], [1.444, 9.433, 21.629], [9.093, 4.183, 23.639], [5.279, 0.682, 22.113], [3.069, 9.374, 17.973], [9.476, 7.638, 18.521], [1.401, 4.185, 23.594], [0.28, 9.391, 18.046], [9.418, 5.935, 21.829], [1.805, 3.785, 16.261], [2.007, 2.432, 16.222], [2.849, 5.261, 15.982], [9.398, 0.93, 14.474], [6.749, 4.411, 16.82], [5.6, 9.326, 17.667], [1.38, 1.567, 15.322], [9.442, 4.911, 14.694], [8.121, 5.551, 12.214], [2.603, 3.799, 13.669], [4.642, 4.736, 16.125], [7.354, 2.082, 14.912], [5.678, 9.247, 16.285], [2.934, 6.345, 14.524], [8.001, 7.728, 19.955], [5.483, 7.699, 19.887], [8.472, 1.441, 15.356], [4.491, 2.627, 14.465], [5.673, 5.212, 16.894], [3.713, 3.03, 13.445]]}, "structure_after_r2SCAN": {"cell_angstrom": [10.5, 10.5, 29.0], "elements": "O O Si O O Si O Si Si O O O Si O O O O O O O O O O Si O O O O O Si Si O Si Si O O O O Si O O O O Si Si O Si Si Si O O Si Si O Si O O O Si O O O Si O Si O O Si O O O Si O O Hf O O O Hf O Hf O O O O O O Hf O O Hf O O O O O Hf O Hf O Hf O Hf O Hf Hf O Hf Hf Hf O Hf O O Hf O O Hf O Hf O Hf O O O O O O O O Hf Hf O Hf O O O O Hf O Hf O O O O B Ga O O O O B Ga O O O B O O O B O B B", "tags": "10111001000001111011110001100110010111100010001010000010110100100001101012122121121112211211112112221122221222212121212211221221111211122221121211111111111111111111", "positions_angstrom": [[7.037, 6.91, 11.516], [4.267, 9.809, 8.963], [3.949, 1.097, 11.503], [0.313, 2.359, 12.858], [0.691, 10.303, 12.821], [1.011, 0.326, 6.916], [6.202, 9.382, 7.043], [6.803, 0.188, 11.813], [4.406, 6.244, 7.384], [1.91, 1.123, 5.814], [3.037, 5.492, 7.775], [6.726, 3.792, 5.355], [10.164, 8.204, 6.803], [1.218, 6.566, 10.004], [8.243, 0.601, 16.247], [3.301, -0.02, 12.52], [8.606, 4.057, 11.335], [7.624, 4.59, 7.773], [2.002, 9.357, 10.577], [6.22, 8.148, 15.234], [3.865, 2.57, 12.154], [3.024, 1.175, 10.182], [8.337, 10.475, 8.033], [10.288, 6.881, 9.344], [7.386, 8.302, 9.082], [2.185, 4.145, 9.592], [7.766, 9.521, 11.223], [5.408, 3.419, 7.637], [9.9, 5.67, 8.339], [1.977, 9.556, 12.201], [5.375, 8.897, 13.973], [10.489, 1.35, 7.621], [3.357, 1.663, 6.341], [1.955, 5.318, 10.716], [8.288, 2.269, 6.701], [0.884, 4.627, 11.689], [3.126, 5.957, 11.697], [0.026, 4.748, 14.075], [7.812, 8.016, 10.61], [9.252, 4.658, 5.851], [2.946, 2.609, 7.622], [0.332, 9.541, 6.19], [5.407, 0.561, 11.076], [2.288, 4.052, 7.95], [7.985, 3.82, 6.383], [8.599, 2.178, 9.337], [7.833, 2.845, 10.61], [4.647, 9.438, 7.422], [2.775, 10.248, 9.463], [0.233, 6.815, 6.168], [1.908, 10.267, 8.14], [6.268, 4.406, 8.626], [8.918, 1.454, 7.94], [4.84, 5.424, 6.019], [0.881, 3.84, 13.069], [10.433, 8.205, 8.417], [2.02, 8.094, 12.847], [6.484, 3.626, 10.022], [7.622, 9.087, 7.696], [9.276, 7.247, 10.558], [4.16, 0.255, 6.569], [5.475, 5.844, 8.593], [0.187, 1.021, 13.766], [4.175, 7.852, 7.175], [10.364, 5.351, 6.806], [8.543, 8.26, 6.644], [1.026, 4.237, 6.949], [3.128, 6.924, 13.053], [4.55, 7.799, 13.142], [4.233, 2.712, 5.425], [7.564, 1.624, 11.668], [5.255, 3.833, 6.04], [6.283, 9.963, 13.197], [6.224, 0.136, 23.233], [1.204, 1.954, 19.131], [6.227, 3.635, 23.243], [0.973, 0.133, 23.233], [2.369, 7.074, 19.465], [2.269, 8.876, 22.864], [7.911, 8.698, 17.669], [6.38, 5.468, 19.183], [8.994, 1.883, 21.474], [2.378, 0.211, 19.378], [9.012, 3.847, 15.636], [5.245, 1.414, 17.357], [8.666, 7.135, 23.285], [6.272, 5.382, 21.281], [3.688, 0.086, 17.889], [5.44, 3.678, 19.594], [6.269, 8.885, 21.276], [1.321, 5.249, 19.093], [8.217, 5.314, 13.912], [-0.071, 5.509, 17.632], [2.541, 5.715, 17.291], [6.273, 1.892, 21.279], [7.868, 2.627, 18.471], [9.304, 3.698, 17.586], [1.021, 5.379, 21.281], [2.271, 1.879, 22.867], [6.225, 7.136, 23.234], [6.551, 8.872, 19.163], [7.567, 0.133, 19.266], [7.52, 8.882, 22.86], [3.741, 8.878, 21.474], [-0.393, 0.133, 21.76], [7.522, 1.881, 22.864], [-0.217, 1.807, 17.68], [7.521, 5.382, 22.866], [2.27, 5.377, 22.869], [-0.394, 7.132, 21.76], [3.414, 7.129, 23.291], [5.526, 2.401, 15.65], [3.419, 3.628, 23.293], [5.018, 0.025, 19.545], [4.855, 7.13, 21.763], [-0.136, 7.189, 19.679], [3.744, 5.38, 21.48], [9.107, 0.007, 17.923], [0.973, 7.129, 23.236], [-0.39, 3.633, 21.764], [2.351, 3.56, 19.134], [1.214, 8.907, 19.185], [8.666, 0.13, 23.284], [8.992, 8.883, 21.468], [5.29, 5.863, 17.386], [3.414, 0.124, 23.287], [1.024, 1.889, 21.28], [4.589, 9.684, 15.276], [-0.156, 3.678, 19.564], [-0.137, 0.078, 19.644], [3.674, 7.147, 17.992], [4.86, 3.632, 21.767], [8.024, 5.289, 18.118], [6.294, 1.842, 19.154], [2.365, 1.401, 17.108], [3.746, 1.882, 21.48], [1.019, 8.88, 21.277], [8.669, 3.63, 23.287], [4.855, 0.13, 21.761], [2.675, 8.857, 17.626], [9.086, 7.079, 18.183], [0.976, 3.632, 23.242], [-0.121, 8.86, 17.695], [8.994, 5.382, 21.477], [1.509, 3.373, 16.106], [1.644, 2.022, 16.072], [2.569, 4.81, 15.629], [9.132, 0.774, 14.066], [6.426, 3.94, 16.574], [5.22, 8.849, 17.424], [1.099, 1.19, 15.101], [9.218, 4.615, 14.55], [8.04, 5.545, 12.156], [2.421, 3.69, 13.656], [4.387, 4.316, 15.705], [7.023, 1.751, 14.595], [5.427, 8.885, 16.07], [2.819, 6.209, 14.443], [7.6, 7.172, 19.616], [5.069, 7.148, 19.557], [8.144, 1.066, 14.985], [3.989, 2.082, 14.448], [5.375, 4.782, 16.538], [3.432, 2.766, 13.441]]}, "run_times": ["melt and quench of 2 cells with the learned potential PET-MAD, 64 runs (164 atoms): 2,203 to 5,410 s each on 4 vCPUs (AMD EPYC, Intel Xeon).", "r²SCAN relaxation, 128 runs (164 atoms): 99 to 746 s each on 16 vCPUs (AMD EPYC, Intel Xeon).", "HSE06 single point, 4 runs (164 atoms): 382 to 985 s each on 16 vCPUs (AMD EPYC, Intel Xeon)."]}